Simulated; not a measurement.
{"formula": "La3PdPt2", "space_group": "R-3c", "property": "Bader charges", "method": {"name": "r²SCAN, with Bader's analysis of the density", "program": "our DFT code", "known_error": "In our tests on over 100 crystals, our DFT code's and VASP's mean charges of an element differed by 0.01 e in the median, and by about 0.3 e at most, in perchlorates, where our DFT code's match a calculation with all the electrons."}, "notes": ["A Bader charge is not an oxidation state: in a salt it's usually smaller, and in an alloy it also counts how the atoms share the space.", "Our own script averages the atoms' charges, and gives any maximum of the density on a bond between two like atoms of a non-metal or metalloid to those atoms.", "Electrons between the atoms, as in an electride, count as an atom's unless the density has a maximum there.", "The values leave out spin–orbit coupling."], "structure": {"cell": {"a": 8.006, "c": 17.346}, "sites": [["La", "18e", 0.3275, 0, 0.25], ["Pd", "6b", 0, 0, 0], ["Pt", "12c", 0, 0, 0.1644]], "relaxed_in": "r²SCAN", "starting_structure": "a calculated one from the Alexandria database"}, "values": {"mean_charges_e": {"La": 1.44, "Pd": -1.15, "Pt": -1.58}, "mean_basin_volumes_Å3": {"La": 23.8, "Pd": 27.5, "Pt": 30.9}}, "ground_state": {"method": "r²SCAN", "program": "our DFT code", "energy_above_hull_meV_per_atom": 58, "magnetic_order": "none"}, "run_times": {"this_property": ["Our DFT code, r²SCAN single point with Bader charges (12 atoms, 7×7×7 k-mesh): 43 s on 4 vCPUs (AMD EPYC)."]}}